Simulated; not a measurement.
{"formula": "AgCdAlTe3", "space_group": "Cm", "property": "point defect", "of": {"defect": "In on Cd's site"}, "method": {"name": "DD-RSH-CAM supercell at one k-point, with the atoms held where r²SCAN+rVV10 left them after a search in PBEsol, and corrected for its size", "program": "VASP 6.6.1, with our DFT code for the band gap and the permittivities, and pydefect 0.10.1 for the correction", "known_error": "Seventeen donors' levels were 0.19 eV from measured ones on average, but the six deeper than 0.1 eV were 0.4 off and the worst 1.7."}, "notes": ["Charges from +1 to −1 were calculated, in a supercell of 48 atoms whose images lie 10.9 Å apart. There, at one mean-value k-point, away from Γ, VASP relaxed twelve defect structures with PBEsol, and then, with r²SCAN+rVV10, the best at each charge that the defect held. A relaxation stops, often at its first step in the second functional, once it is predicted to gain under 4 meV more in the first or 8 meV in the second, and that gain is counted. One that runs out of steps may have up to 50 meV left. The size correction (after Kumagai and Oba) uses a static permittivity of 9.8 to 10.3 by axis.", "VASP then ran DD-RSH-CAM on four of the defect's structures and on the perfect cell, with the atoms held. Those are the states that were stable in r²SCAN or might become so, and the hybrid hasn't tested any other charge. The valence-band top is the perfect cell's highest level, moved by r²SCAN's step from its k-point to the true top, and the gap of 1.6 eV is DD-RSH-CAM's by our DFT code. These values leave out spin–orbit coupling, which narrows the ground state's gap by 0.07 eV. DD-RSH-CAM's share of exact exchange falls from 100% at short range to 13% at long range, which is the inverse of the crystal's electronic permittivity, and is half way between at 0.4 Å.", "The remaining notes are on the crystal's structure and ground state.", "r²SCAN+rVV10 puts Cu's and Ag's filled d levels too high, so such a compound's gap is typically 0.6 to 1.1 eV too narrow, and can close."], "caution": "Some of these results are doubtful; see the notes after them.", "structure": {"cell": {"a": 14.828, "b": 4.427, "c": 6.434, "beta": 115.74}, "sites": [["Ag", "2a", 0, 0, 0], ["Cd", "2a", 0.3283, 0, 0.3257], ["Al", "2a", 0.6595, 0, 0.6421], ["Te", "2a", 0.1602, 0, 0.8833], ["Te", "2a", 0.5014, 0, 0.2558], ["Te", "2a", 0.8242, 0, 0.5899]], "relaxed_in": "r²SCAN+rVV10", "starting_structure": "a calculated one, made by putting other elements into a structure from the Materials Project or the Crystallography Open Database and relaxing it with the learned potential PET-OMat"}, "values": {"host_band_gap_eV": 1.65, "stable_charges": [1, -1], "transition_levels": [{"charges": "+1/-1", "above_valence_band_eV": 1.49, "below_conduction_band_eV": 0.16}]}, "ground_state": {"method": "r²SCAN+rVV10", "program": "our DFT code", "energy_above_hull_meV_per_atom": 20, "magnetic_order": "none"}, "notes_on_the_results": {"notes": ["As the Fermi level rises through the gap, the defect's charge goes from +1 to −1. (+1/−1) lies 1.49 eV above the valence-band top and 0.16 eV below the conduction-band bottom. It takes more than one electron at once (negative U), and there the charge 0 lies 0.11 eV higher.", "Counting from the valence-band top, the study from r²SCAN+rVV10's energies, in HSE06's gap of 1.3 eV, has (+1/0) at 1.16 eV; (0/−1) at 1.20 eV. That puts (+1/0) 0.17 eV and (0/−1) 0.12 eV below HSE06's conduction-band bottom. That study's energy at a charge of 0 isn't plain r²SCAN's, whose self-interaction tends to spread a carrier. The trapped electron's energy is taken from its orbital, as calculated in the same structure without that carrier. Not all of that study's levels are settled.", "At a charge of +1, it has 4 Te at 2.79 to 2.85 Å, where Cd had 4 Te at 2.79 to 2.86 Å. At a charge of −1, it has 3 Te at 2.93 to 3.07 Å, 1 Ag at 3.05 Å, 1 Cd at 3.14 Å and 1 Al at 3.18 Å, where Cd had 4 Te at 2.79 to 2.86 Å (of which 1 Te is now 4.35 Å away), and lies 2.0 Å off the site.", "At a charge of −1 it has moved so far that it is really an interstitial beside a vacancy. Only the nearest neighbours are listed, so longer bonds may be left out."]}, "run_times": {"this_property": ["Our DFT code, r²SCAN DFPT permittivity and Born charges with their ground state (6 atoms, 135 k-points, further k-points of its own for the field's response): 39 s on 16 vCPUs (AMD EPYC).", "Our DFT code, RPA@r²SCAN dielectric matrix at one q-point with its ground state (6 atoms, 4 k-points, 794 empty bands, 150 eV screening cutoff): 16 s on 16 vCPUs (AMD EPYC).", "Our DFT code, DD-RSH-CAM single point (6 atoms, 72 k-points): 86 s on 16 vCPUs (AMD EPYC).", "Our DFT code, DD-RSH-CAM's screened stand-in single point with band energies (6 atoms, 72 k-points, bands at 2 k-points): 91 s on 16 vCPUs (AMD EPYC).", "Our DFT code, r²SCAN single point, 2 runs (6 atoms): 5 s (48 k-points) and 29 s (192 k-points) on 4 vCPUs.", "Our DFT code, r²SCAN single point with band energies (6 atoms, 135 k-points, bands at 164 k-points): 17 s on 16 vCPUs (Intel Xeon).", "Our DFT code, r²SCAN single point with band energies (6 atoms, 135 k-points, bands at 21 k-points): 22 s on 4 vCPUs (Intel Xeon Platinum 8488C).", "Our DFT code, HSE06 single point with band energies (6 atoms, 72 k-points, bands at 2 k-points): 77 s on 16 vCPUs (AMD EPYC).", "Our DFT code, HSE06 single point (6 atoms, 72 k-points): 59 s on 16 vCPUs (AMD EPYC).", "Our DFT code, r²SCAN single point with band energies (6 atoms, 135 k-points, bands at 4 k-points): 14 s on 4 vCPUs (AMD EPYC).", "Our DFT code, r²SCAN DFPT Γ-point phonons, permittivity and Born charges with their ground state (6 atoms, 135 k-points, further k-points of its own for the field's response): 66 s on 16 vCPUs (AMD EPYC).", "pydefect, finite-size charge corrections, 19 runs: 1 to 4 s each on 4 vCPUs (AMD EPYC), summing to 47 s.", "Its runs, timed or not, include those on the perfect crystal, and the semilocal search for the defect's structures."]}}